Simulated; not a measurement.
{"formula": "KBCl4", "space_group": "P2_1/m", "property": "orbital make-up of the electronic states", "method": {"name": "r²SCAN+rVV10, with Löwdin's projections of the states", "program": "our DFT code", "known_error": "In our tests on 61 crystals, our DFT code and VASP agreed within 0.05 eV on a centre and 1 point on a share nine times in ten, but another choice of orbitals often changes a share by 10 to 60% of itself, and typically moves a centre by 0.1 eV, or by 0.3 for an early metal's d and 0.7 for a metal's p."}, "notes": ["Our DFT code projects the states on free atoms' orbitals, made orthogonal by Löwdin's method, and our own script averages over energy, so counts and shares are approximate.", "A shell's centre is the mean energy of the middle 80% of its filled states, over all its element's atoms, and its marks are the means around their 10% and 90% points. Its count includes its share of the bonds, so a formally empty shell has one too.", "Energies are from the valence-band top, and states are counted down to −17 eV. A shell may have gaps between its marks, so its centre is a mean and needn't be a level. Weight in a distant band can pull a mark far out, and the centre too.", "The shares of the highest filled and the lowest empty state are means over any states that are degenerate with them. Those within 0.3 eV can differ, since a flatter band nearby can outweigh that state.", "The remaining notes are on the crystal's structure and ground state.", "The gap of a halide in r²SCAN+rVV10 is typically 25 to 35% too narrow, by our tests."], "caution": "Some of these results are doubtful; see the notes after them.", "values": {"filled_shells": {"K 3p": {"electrons_per_atom": 6.0, "centre_eV": -11.32, "lower_mark_eV": -11.4, "upper_mark_eV": -11.3}, "B 2p": {"electrons_per_atom": 2.1, "centre_eV": null, "lower_mark_eV": null, "upper_mark_eV": -3.6}, "Cl 3p": {"electrons_per_atom": 5.3, "centre_eV": -1.6, "lower_mark_eV": -4.5, "upper_mark_eV": -0.3}}, "shares_within_0.3_eV_of_the_valence_band_top_percent": {"Cl 3p": 100}, "shares_within_0.3_eV_of_the_conduction_band_bottom_percent": {"Cl 3p": 20, "B 2p": 5, "the rest": 75}, "shares_of_the_highest_filled_state_percent": {"Cl 3p": 100}, "shares_of_the_lowest_empty_state_percent": {"Cl 3p": 2, "the rest": 98}}, "structure": {"cell": {"a": 5.892, "b": 9.005, "c": 6.028, "beta": 98.04}, "sites": [["K", "2e", 0.1272, 0.25, 0.2257], ["B", "2e", 0.612, 0.25, 0.7283], ["Cl", "2e", 0.2978, 0.25, 0.7423], ["Cl", "2e", 0.6561, 0.25, 0.4289], ["Cl", "4f", 0.2545, 0.5832, 0.1261]], "relaxed_in": "r²SCAN+rVV10", "starting_structure": "a calculated one from the Open Quantum Materials Database"}, "ground_state": {"method": "r²SCAN+rVV10", "program": "our DFT code", "energy_above_hull_meV_per_atom": 12, "magnetic_order": "none"}, "notes_on_the_results": {"notes": ["Part of B 2p lies far down, among the s bands, which pull its lower mark down to −14.1 eV, and can pull its centre too, which comes out at −7.38 eV, so neither is given as a value.", "The highest energy at which K 3p holds most of the states is −11.23 eV, and the next band begins 4.85 eV above that.", "The rest of the states lies in shells that aren't named, such as most elements' outer s, or in no orbital, as between the atoms. At the conduction-band bottom it is so large that the named shells are a poor description. Most metals' empty p shells aren't projected on, so their neighbours' counts and shares take in part of that weight.", "The remaining notes are on the crystal's structure and ground state.", "The crystal lies 12 meV per atom above another structure of this formula, one from our own calculations in space group I-42m."]}, "run_times": {"this_property": ["Our DFT code, r²SCAN+rVV10 single point with density of states (12 atoms, 75 k-points, 600-point k-mesh for the density of states): 16 s on 16 vCPUs (AMD EPYC)."]}}